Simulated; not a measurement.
{"formula": "KNa2ScBr6", "space_group": "R3", "property": "Bader charges", "method": {"name": "r²SCAN+rVV10, with Bader's analysis of the density", "program": "our DFT code", "known_error": "In our tests on over 100 crystals, our DFT code's and VASP's mean charges of an element differed by 0.01 e in the median, and by about 0.3 e at most, in perchlorates, where our DFT code's match a calculation with all the electrons."}, "notes": ["A Bader charge is not an oxidation state: in a salt it's usually smaller, and in an alloy it also counts how the atoms share the space.", "Our own script averages the atoms' charges, and gives any maximum of the density on a bond between two like atoms of a non-metal or metalloid to those atoms.", "The remaining notes are on the crystal's structure and ground state.", "The gap of a halide in r²SCAN+rVV10 is typically 25 to 35% too narrow, by our tests."], "values": {"mean_charges_e": {"K": 0.84, "Na": 0.88, "Sc": 1.95, "Br": -0.76}, "mean_basin_volumes_Å3": {"K": 21.5, "Na": 9.7, "Sc": 10.5, "Br": 41.9}}, "structure": {"cell": {"a": 7.304, "c": 19.949}, "sites": [["K", "3a", 0, 0, 0], ["Na", "3a", 0, 0, 0.1911], ["Na", "3a", 0, 0, 0.7066], ["Sc", "3a", 0, 0, 0.5154], ["Br", "9b", 0.0327, 0.3583, 0.1087], ["Br", "9b", 0.0657, 0.702, 0.2645]], "relaxed_in": "r²SCAN+rVV10", "starting_structure": "a calculated one from the Alexandria database"}, "ground_state": {"method": "r²SCAN+rVV10", "program": "our DFT code", "energy_above_hull_meV_per_atom": 35, "magnetic_order": "none"}, "run_times": {"this_property": ["Our DFT code, r²SCAN+rVV10 single point with Bader charges (10 atoms, 5×5×5 k-mesh): 60 s on 4 vCPUs (Intel Xeon)."]}}